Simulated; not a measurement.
{"formula": "AsP5", "space_group": "Cm", "property": "point defect", "of": {"defect": "Ge on P's site", "site": ["P", "2a", 0.0369, 0, 0.4886]}, "method": {"name": "DD-RSH-CAM supercell at one k-point, with the atoms held where r²SCAN+rVV10 left them after a search in PBEsol, and corrected for its size", "program": "VASP 6.6.1, with our DFT code for the band gap and the permittivities, our DFT code for the step to the valence-band top, and pydefect 0.10.1 for the correction", "known_error": "Four deep acceptors' levels were 0.4 to 1.2 eV deeper than measured. Any check of this hybrid's levels against measurement, here or in the notes, used r²SCAN's step from the supercell's highest filled level to the valence-band top. None was repeated with the hybrid's own step, which is used here. That step is calculated in our DFT code, and is taken to be the same in VASP."}, "notes": ["Only the nearest neighbours are listed, so longer bonds may be left out.", "A shallow level's depth isn't the hybrid's own, since the model takes its mass and permittivity from the study in r²SCAN."], "caution": "Some of these results are doubtful; see the notes after them.", "structure": {"cell": {"a": 10.765, "b": 3.351, "c": 8.118, "beta": 121.87}, "sites": [["As", "2a", 0, 0, 0], ["P", "2a", 0.0369, 0, 0.4886], ["P", "2a", 0.2589, 0, 0.1387], ["P", "2a", 0.4263, 0, 0.7675], ["P", "2a", 0.6025, 0, 0.701], ["P", "2a", 0.7919, 0, 0.3449]], "relaxed_in": "r²SCAN+rVV10", "starting_structure": "a calculated one from the Alexandria database"}, "values": {"host_band_gap_eV": 0.72, "stable_charges": [0, -1], "transition_levels": [{"charges": "0/-1", "above_valence_band_eV": 0.05, "below_conduction_band_eV": 0.67, "kind": "shallow acceptor"}]}, "ground_state": {"method": "r²SCAN+rVV10", "program": "our DFT code", "energy_above_hull_meV_per_atom": 30, "magnetic_order": "none"}, "notes_on_the_results": {"notes": ["Those differ slightly, which adds to the error of any difference between the runs, and can by itself fail a check.", "Charges from +1 to −1 were calculated, in a supercell of 48 atoms whose images lie 10.5 Å apart. There, at one mean-value k-point, away from Γ, VASP relaxed nine defect structures with PBEsol, and then, with r²SCAN+rVV10, the best at each charge that the defect held. A relaxation stops, often at its first step in the second functional, once it is predicted to gain under 4 meV more in the first or 8 meV in the second, and that gain is counted. One that runs out of steps may have up to 50 meV left. The size correction (after Kumagai and Oba) uses a static permittivity of 8.3 to 12.9 by axis, from our DFT code's perturbation theory with r²SCAN. That functional gives this crystal a direct gap of only 0.41 eV, so the permittivity is a rough one, from a coarse k-mesh that avoids the points of high symmetry. Of three sites it is on the one that is lowest at a charge of −1, by 0.01 and 0.01 eV in PBEsol. Its other charges were started only there, and on another site its levels may differ. Of the five sites that P has, only three were calculated.", "VASP then ran DD-RSH-CAM on two of the defect's structures and on the perfect cell, with the atoms held. Those are the states that were stable in r²SCAN or might become so, and the hybrid hasn't tested any other charge. The valence-band top is the perfect cell's highest level, moved by DD-RSH-CAM's own step from its k-point to the true top, and the gap of 0.7 eV is DD-RSH-CAM's by our DFT code. The step from the perfect cell's highest filled level to the valence-band top is 0.40 eV, by two DD-RSH-CAM runs in our DFT code on r²SCAN+rVV10's structures: the perfect supercell at its one k-point, and the crystal's own cell on a k-mesh. Having only one k-point shifts that level, usually downwards through the exact exchange, and counting the step from it cancels that error. DD-RSH-CAM's share of exact exchange falls from 100% at short range to 8% at long range, which is the inverse of the crystal's electronic permittivity, and is half way between at 0.4 Å.", "As the Fermi level rises through the gap, the defect's charge goes from 0 to −1. (0/−1) is shallow: no deeper state of its hole was found, and a hydrogen-like model with a calculated band mass of 0.46 free-electron masses binds it by roughly 0.053 eV. No positive state was found to be stable in the gap.", "Counting from the valence-band top, the study from r²SCAN+rVV10's energies, in HSE06's gap of 0.8 eV, has (0/−1) shallow, about 0.053 eV from the valence-band top by a hydrogen-like model.", "At a charge of −1, it has 3 P at 2.41 to 2.47 Å, where P had 3 P at 2.24 Å, and lies 0.3 Å off the site.", "The remaining notes are on the crystal's structure and ground state.", "In r²SCAN+rVV10, a gap as narrow as this crystal's is often half the real one, or less."]}, "run_times": {"this_property": ["Our DFT code, r²SCAN DFPT permittivity and Born charges with their ground state (6 atoms, 300 k-points, further k-points of its own for the field's response): 51 s on 16 vCPUs (AMD EPYC).", "Our DFT code, RPA@r²SCAN dielectric matrix at one q-point with its ground state (6 atoms, 5 k-points, 1,116 empty bands, 150 eV screening cutoff): 12 s on 16 vCPUs (AMD EPYC).", "Our DFT code, DD-RSH-CAM single point (6 atoms, 135 k-points): 73 s on 16 vCPUs (Intel Xeon).", "Our DFT code, DD-RSH-CAM's screened stand-in single point with band energies (6 atoms, 135 k-points, bands at 6 k-points): 84 s on 16 vCPUs (AMD EPYC).", "Our DFT code, r²SCAN single point, 2 runs (6 atoms): 6 s (81 k-points) and 12 s (300 k-points) on 4 vCPUs (AMD EPYC).", "Our DFT code, r²SCAN single point with band energies (6 atoms, 200 k-points, bands at 285 k-points): 12 s on 16 vCPUs (AMD EPYC).", "Our DFT code, r²SCAN single point with band energies (6 atoms, 200 k-points, bands at 16 k-points): 11 s on 4 vCPUs (AMD EPYC).", "Our DFT code, HSE06 single point with band energies (6 atoms, 135 k-points, bands at 5 k-points): 1.9 min on 16 vCPUs (Intel Xeon).", "Our DFT code, r²SCAN single point with band energies (6 atoms, 144 k-points, bands at 4 k-points): 5 s on 4 vCPUs (AMD EPYC).", "Our DFT code, r²SCAN DFPT permittivity and Born charges with their ground state (6 atoms, 81 k-points): 38 s on 16 vCPUs (AMD EPYC).", "Our DFT code, r²SCAN DFPT Γ-point phonons with their ground state (6 atoms, 81 k-points): 2.4 min on 16 vCPUs (AMD EPYC).", "pydefect, finite-size charge corrections, 9 runs: 2 to 3 s each on 4 vCPUs (AMD EPYC), summing to 22 s.", "Our DFT code, DD-RSH-CAM single point of the perfect supercell for the step to the valence-band top (48 atoms, 1 k-point): 9 s on 16 vCPUs (Intel Xeon).", "Our DFT code, DD-RSH-CAM single point with band edges for the step to the valence-band top (6 atoms, 160 k-points): 10 s on 16 vCPUs (Intel Xeon).", "Its runs, timed or not, include those on the perfect crystal, and the semilocal search for the defect's structures."]}}